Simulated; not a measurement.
{"formula": "LiRaLaTeO6", "space_group": "F-43m", "property": "refractive index and optical absorption", "method": {"name": "r²SCAN by independent particles, moved to HSE06's gap, without excitons, local fields, phonons or spin–orbit coupling", "program": "dft", "known_error": "In our tests on 54 crystals with direct gaps over 1.2 eV, it missed the refractive index measured below the gap by 3% on average, while Abbe numbers were about a quarter too high, and absorption near the edge was often only half the measured."}, "notes": ["If p, d or f levels of Te form a band edge, spin–orbit coupling mixes them, which can brighten a weak or forbidden transition, though not one that parity forbids. r²SCAN misplaces the f levels of La, so the transitions from or to them are unreliable.", "The remaining notes are on the crystal's structure and ground state.", "Nearly all the compounds of Ra from which the hull is built are copies of like elements' compounds, so a missing competing phase is likelier than usual.", "The gap in r²SCAN is typically 20 to 30% too narrow, by our tests."], "caution": "Some of these results are doubtful; see the notes after them.", "values": {"refractive_index_at_long_wavelengths": 1.96, "electronic_permittivity": 3.85, "refractive_index_at_589_nm": 1.99, "abbe_number": 43, "onset_of_direct_absorption_at_1_per_μm_eV": 5.26, "onset_above_band_gap_eV": 0.1, "onset_of_direct_absorption_at_10_per_μm_eV": 5.33, "direct_absorption_at_589_nm_per_μm": 0, "efficiency_of_an_ideal_solar_cell_0.5_μm_thick_by_direct_absorption_percent": 0.0}, "structure": {"cell": {"a": 8.091}, "sites": [["Li", "4a", 0, 0, 0], ["Ra", "4c", 0.25, 0.25, 0.25], ["La", "4d", 0.75, 0.75, 0.75], ["Te", "4b", 0.5, 0.5, 0.5], ["O", "24f", 0.2621, 0, 0]], "relaxed_in": "r²SCAN", "starting_structure": "a guess, made by putting other elements into another crystal's structure, with its cell estimated from like compounds, by learned potentials and a fit to DFT's volumes"}, "ground_state": {"method": "r²SCAN", "program": "dft", "energy_above_hull_meV_per_atom": 49, "magnetic_order": "none"}, "notes_on_the_results": {"notes": ["Every transition is moved up by 1.43 eV, which makes the least direct gap 5.16 eV, as in HSE06. That is also its band gap.", "The transition across r²SCAN's least direct gap, at Γ, is forbidden or nearly so: its Kane energy 2|p|²/m is under 0.01 eV. The first transition at that point whose mean Kane energy is 1 eV or more lies 0.26 eV higher.", "Up to 12 eV, the mean ε₂, smoothed by 0.1 eV, has peaks of 1.5 at 5.5 eV, 4.9 at 8.0 eV and 5.7 at 11.0 eV.", "Spin–orbit coupling, which is left out, narrows the least direct gap by 0.07 eV, and may move the onsets by as much.", "The onsets share the error of HSE06's gap. In our tests on crystals other than halides to which it gave 4 to 6 eV, HSE06 missed 14 measured band gaps by 0.4 eV on average, nearly always too narrow, and 28 edges of absorption by as much, either way."]}, "run_times": {"this_property": ["HSE06 single point (10 atoms, 4×4×4 k-mesh): 13 s on 16 vCPUs (Intel Xeon).", "r²SCAN single point with independent-particle optics, 2 runs (10 atoms, 5×5×5 k-mesh): 7 s (1 k-point for the optics, 35 empty bands) and 39 s (47 empty bands, k·p interpolation between the k-points) on 4 vCPUs (AMD EPYC).", "Together these used 6.5 vCPU-minutes."]}}